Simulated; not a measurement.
{"formula": "Sc2MgHf2", "space_group": "R-3m", "property": "relaxed structure and formation energy", "method": {"name": "r²SCAN", "program": "dft", "known_error": "On alloys and other crystals with few anions or none in our tests, it missed measured formation enthalpies by 0.05 eV per atom and volumes by 1.5% on average. Its competing phases and elements may have used any of our builds. Put on one zero, their energies agreed within 0.13 meV per atom in nine of ten, but about one magnetic run in fifty ended in another state."}, "notes": ["A learned potential took the relaxation's first steps, and DFT finished it. No distortion of lower symmetry was looked for, except any that an order of spins or orbitals brings, so the crystal may be unstable against one.", "The values with spin–orbit coupling rest on a further run, with no atom moved and the spins started along c. All the others leave it out.", "The hull is built from a list of measured and predicted phases of these elements, in the same method. Most of those were relaxed by a learned potential and then loosely by DFT, which in a few left the potential's cell as it was.", "In our tests the cohesive energies of 22 transition metals missed by 0.4 eV per atom on average, and a compound carries its elements' errors in proportion.", "The states at the Fermi level are averaged over about 0.1 eV.", "The formation energy is relative to hcp Sc (ferromagnetic in r²SCAN, unlike the real metal; the moments lower that metal by about 40 meV per Sc atom), hcp Mg and hcp Hf.", "Our list of phases has no other structure of this formula, so none was compared."], "caution": "Some of these results are doubtful; see the notes after them.", "values": {"formation_energy_eV_per_atom": 0.04, "energy_above_hull_meV_per_atom": 59, "cohesive_energy_eV_per_atom": 4.46, "band_gap_eV": 0.0, "states_at_fermi_level_per_eV_per_atom": 0.86, "unenhanced_sommerfeld_coefficient_mJ_per_K2_per_mol_of_atoms": 2.04, "density_g_per_cm3": 6.68, "volume_Å3_per_atom": 23.42, "magnetic_order": "antiferromagnetic", "kind_of_order_is_decided_in_this_method": true, "net_moment_μB_per_formula_unit": 0.0, "formation_energy_with_spin_orbit_eV_per_atom": 0.037, "band_gap_with_spin_orbit_eV": 0.0, "states_at_fermi_level_with_spin_orbit_per_eV_per_atom": 0.86, "dimensions_of_bonding": 3, "is_polar": false, "nearest_neighbours_Å": {"Hf–Hf": 3.12, "Sc–Hf": 3.19, "Mg–Mg": 3.21}, "neighbours": {"Sc": "3 Hf at 3.19 Å, 6 Sc at 3.21 Å and 3 Mg at 3.28 Å [cuboctahedron]", "Mg": "6 Mg at 3.21 Å and 6 Sc at 3.28 Å [cuboctahedron]", "Hf": "9 Hf (3 at 3.12 and 6 at 3.21 Å) and 3 Sc at 3.19 Å [cuboctahedron]"}, "lowest_mixture_of_other_formulas": [{"formula": "ScHf5", "space_group": "P-62m", "share_of_atoms": 0.48, "formation_energy_eV_per_atom": -0.006, "structure_is_from": "the Materials Project"}, {"formula": "Sc4Mg3", "space_group": "I4/mmm", "share_of_atoms": 0.467, "formation_energy_eV_per_atom": -0.036, "structure_is_from": "Alexandria"}, {"formula": "Sc", "share_of_atoms": 0.053}], "energy_above_that_mixture_meV_per_atom": 59}, "structure": {"cell": {"a": 3.212, "c": 39.313}, "sites": [["Sc", "6c", 0, 0, 0.4023], ["Mg", "3a", 0, 0, 0], ["Hf", "6c", 0, 0, 0.1985]], "relaxed_in": "r²SCAN", "before_relaxation": {"source": "a calculated one from the Alexandria database", "space_group": "R-3m", "cell": {"a": 3.203, "c": 39.221}, "sites": [["Sc", "6c", 0, 0, 0.4029], ["Mg", "3a", 0, 0, 0], ["Hf", "6c", 0, 0, 0.1994]]}}, "notes_on_the_results": {"notes": ["DFT often gives a metal weak moments that the real one lacks, so this one's may not be real."]}, "run_times": {"relaxation_and_ground_state": ["The learned potential PET-MAD, first guess at the structure, which DFT may not use (5 atoms): 10 s on 4 vCPUs (Intel Xeon).", "r²SCAN single point, 11 runs: from 7 s (5 atoms, 289 k-points, light settings) to 57 s (5 atoms, 1,024 k-points, spin-polarised) on 4 vCPUs (Intel Xeon), summing to 5.2 min.", "r²SCAN single point, 5 runs (10 atoms, spin-polarised): from 19 s (196 k-points, light settings) to 45 s (512 k-points) on 16 vCPUs (Intel Xeon), summing to 2.9 min.", "r²SCAN relaxation (5 atoms, 361 k-points, spin-polarised, 6 steps): 23 s on 16 vCPUs (Intel Xeon).", "r²SCAN single point with band energies (10 atoms, 512 k-points, bands at 88 k-points, spin-polarised): 65 s on 16 vCPUs (Intel Xeon).", "r²SCAN single point with density of states (10 atoms, 100 k-points, 800-point k-mesh for the density of states, spin-polarised): 24 s on 16 vCPUs (Intel Xeon).", "r²SCAN+SOC single point with density of states (10 atoms, 100 k-points, 800-point k-mesh for the density of states): 33 s on 16 vCPUs (AMD EPYC).", "Together these used 1.8 vCPU-hours."]}}